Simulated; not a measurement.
{"formula": "Tl2YUS4", "space_group": "P2/m", "property": "Bader charges", "method": {"name": "r²SCAN+rVV10, with Bader's analysis of the density", "program": "our DFT code", "known_error": "In our tests on over 100 crystals, our DFT code's and VASP's mean charges of an element differed by 0.01 e in the median, and by about 0.3 e at most, in perchlorates, where our DFT code's match a calculation with all the electrons."}, "notes": ["A Bader charge is not an oxidation state: in a salt it's usually smaller, and in an alloy it also counts how the atoms share the space.", "Our own script averages the atoms' charges, and gives any maximum of the density on a bond between two like atoms of a non-metal or metalloid to those atoms.", "The values leave out spin–orbit coupling.", "The remaining notes are on the crystal's structure and ground state.", "A partly filled 5f shell has several states in r²SCAN, and a calculation can end in one that is up to 0.1 eV per atom above the lowest, with another gap and another ranking of the magnetic orders.", "The ground state's moments on uranium are the spins alone, without the orbital moments that spin–orbit coupling brings. The real moments on uranium, and their order, may be quite different, or they may vanish.", "r²SCAN puts the filled 5f levels of uranium too high and the empty ones too low, so the real gap may be much wider than r²SCAN's.", "With spin–orbit coupling a gap in r²SCAN+rVV10 is usually too narrow, so it needn't be nearer the real one than the gap without.", "r²SCAN+rVV10 can choose the wrong magnetic order, or give one to a crystal that really has none."], "structure": {"cell": {"a": 6.994, "b": 4.034, "c": 7.844, "beta": 107.25}, "sites": [["Tl", "1a", 0, 0, 0], ["Tl", "1e", 0.5, 0.5, 0], ["Y", "1f", 0, 0.5, 0.5], ["U", "1g", 0.5, 0, 0.5], ["S", "2m", 0.2294, 0, 0.7005], ["S", "2n", 0.2606, 0.5, 0.2966]], "relaxed_in": "r²SCAN+rVV10", "starting_structure": "a calculated one from the Alexandria database"}, "values": {"mean_charges_e": {"Tl": 0.59, "Y": 1.99, "U": 1.93, "S": -1.28}, "mean_basin_volumes_Å3": {"Tl": 29.9, "Y": 14.7, "U": 20.9, "S": 29.0}}, "ground_state": {"method": "r²SCAN+rVV10", "program": "our DFT code", "energy_above_hull_meV_per_atom": 33, "magnetic_order": "antiferromagnetic"}, "run_times": {"this_property": ["Our DFT code, r²SCAN+rVV10 single point with Bader charges (16 atoms, 100 k-points, spin-polarised): 66 s on 16 vCPUs (Intel Xeon)."]}}